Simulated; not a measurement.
{"formula": "Hf2TiPd2Al5", "space_group": "P4/mbm", "property": "plasma frequency and Fermi velocity", "method": {"name": "r²SCAN", "program": "The DFT code and BoltzTraP2 26.3.1", "known_error": "In our tests on 28 metals, its plasma frequencies missed the measured ones by 13% in the median and were mostly too high, most of all in the magnets Fe and FeSn, at 1.7 and 2.6 times the measured."}, "notes": ["BoltzTraP2 interpolated the bands from 180 irreducible k-points. The sums over the Fermi surface are at 300 K, without spin–orbit coupling. The plasma frequency is Drude's, unscreened. All electrons are taken to have one mean free path λ, which isn't calculated. Correlations that make electrons heavier are left out."], "structure": {"cell": {"a": 9.081, "c": 4.076}, "sites": [["Hf", "4g", 0.1808, 0.6808, 0], ["Ti", "2a", 0, 0, 0], ["Pd", "4g", 0.3823, 0.8823, 0], ["Al", "2c", 0, 0.5, 0.5], ["Al", "8j", 0.0573, 0.2057, 0.5]], "relaxed_in": "r²SCAN", "starting_structure": "a calculated one from the Alexandria database"}, "values": {"plasma_frequency_eV": 2.79, "rms_fermi_velocity_1e5_m_per_s": 3.36, "resistivity_times_mean_free_path_1e-16_ohm_m2": 22.6, "lowest_plasma_frequency_eV": 2.75, "highest_plasma_frequency_eV": 2.81, "resistivity_times_mean_free_path_along_best_axis_1e-16_ohm_m2": 22.3, "resistivity_times_mean_free_path_along_worst_axis_1e-16_ohm_m2": 23.3}, "ground_state": {"method": "r²SCAN", "program": "dft", "energy_above_hull_meV_per_atom": 90, "magnetic_order": "none"}, "notes_on_the_results": {"notes": ["The plasma frequency is 2.81 eV in the ab plane and 2.75 along c, with a root mean square of 2.79. On their own k-mesh, these sums have 0.44 states per eV and atom at the Fermi level.", "The resistivity times λ is 22.3 × 10⁻¹⁶ Ω m² in the ab plane and 23.3 along c, with a harmonic mean of 22.6."]}, "run_times": {"this_property": ["r²SCAN single point with band energies, 5 runs (20 atoms, 126 k-points): from 16 s to 57 s (both of those: bands at 320 k-points) on 16 vCPUs, summing to 2.5 min.", "BoltzTraP2, band interpolation and Boltzmann transport, 3 runs (20 atoms, 8 bands): from 3 s (36 irreducible k-points) to 3 s (180 irreducible k-points) on 4 vCPUs (AMD EPYC), summing to 9 s.", "Together these used 41 vCPU-minutes."]}}